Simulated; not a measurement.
{"formula": "Cs2LiPaSe4", "space_group": "P2/m", "property": "relaxed structure and formation energy", "method": {"name": "r²SCAN+rVV10", "program": "dft", "known_error": "On compounds of Pa to Cm in our tests, with or without rVV10, it missed over 50 measured formation enthalpies by 0.07 to 0.08 eV per atom and 147 volumes by 2.2% on average. Its competing phases and elements may have used any of our builds. Put on one zero, their energies agreed within 0.13 meV per atom in nine of ten, but about one magnetic run in fifty ended in another state."}, "notes": ["A learned potential took the relaxation's first steps, and DFT finished it. No distortion of lower symmetry was looked for, except any that an order of spins or orbitals brings, so the crystal may be unstable against one.", "The values with spin–orbit coupling rest on a further run, with no atom moved. All the others leave it out. With Pa to Cm we haven't tested the coupling's effect on the formation energy against measurement, and it can differ much between functionals and between programs.", "The hull is built from a list of measured and predicted phases of these elements, in the same method. Most of those were relaxed by a learned potential and then loosely by DFT, which in a few left the potential's cell as it was.", "In our tests the cohesive energies of Th to Cm missed by up to 1 eV per atom.", "A label such as Cs1 counts that element's sites, in the structure's order.", "The formation energy is relative to bcc Cs, bcc Li, tetragonal Pa and trigonal Se.", "Our list of phases has no other structure of this formula, so none was compared.", "Few compounds of Pa have been made, so a missing competing phase is likelier than usual.", "Protactinium has no stable isotope, so this crystal is radioactive.", "The gap in r²SCAN+rVV10 is typically 20 to 30% too narrow, by our tests.", "With spin–orbit coupling a gap in r²SCAN+rVV10 is usually too narrow, so it needn't be nearer the real one than the gap without."], "structure": {"cell": {"a": 7.059, "b": 4.309, "c": 8.594, "beta": 106.63}, "sites": [["Cs", "1a", 0, 0, 0], ["Cs", "1e", 0.5, 0.5, 0], ["Li", "1f", 0, 0.5, 0.5], ["Pa", "1g", 0.5, 0, 0.5], ["Se", "2m", 0.2483, 0, 0.6827], ["Se", "2n", 0.2776, 0.5, 0.3186]], "relaxed_in": "r²SCAN+rVV10", "before_relaxation": {"source": "a calculated one from the Alexandria database", "space_group": "P2/m", "cell": {"a": 7.26, "b": 4.374, "c": 8.623, "beta": 106.8}, "sites": [["Cs", "1a", 0, 0, 0], ["Cs", "1e", 0.5, 0.5, 0], ["Li", "1f", 0, 0.5, 0.5], ["Pa", "1g", 0.5, 0, 0.5], ["Se", "2m", 0.2507, 0, 0.6803], ["Se", "2n", 0.2833, 0.5, 0.3199]]}}, "values": {"formation_energy_eV_per_atom": -1.535, "energy_above_hull_meV_per_atom": 31, "cohesive_energy_eV_per_atom": 4.14, "band_gap_eV": 1.44, "gap_is_direct": true, "least_direct_gap_eV": 1.44, "density_g_per_cm3": 5.43, "volume_Å3_per_atom": 31.31, "magnetic_order": "none", "formation_energy_with_spin_orbit_eV_per_atom": -1.544, "band_gap_with_spin_orbit_eV": 1.2, "least_direct_gap_with_spin_orbit_eV": 1.2, "dimensions_of_bonding": 3, "is_polar": false, "nearest_neighbours_Å": {"Pa–Se": 2.69, "Li–Se": 2.83, "Cs–Se": 3.52}, "neighbours": {"Cs1": "6 Se (4 at 3.59 and 2 at 3.64 Å)", "Cs2": "6 Se (2 at 3.52 and 4 at 3.53 Å)", "Li": "6 Se (2 at 2.83 and 4 at 2.93 Å) [LiSe₆ octahedron, angles 84 to 96°]", "Pa": "6 Se (2 at 2.69 and 4 at 2.85 Å) [PaSe₆ octahedron, angles 82 to 98°]", "Se1": "1 Pa at 2.69 Å, 2 Li at 2.93 Å and 3 Cs (2 at 3.53 and 1 at 3.64 Å)", "Se2": "1 Li at 2.83 Å, 2 Pa at 2.85 Å and 3 Cs (1 at 3.52 and 2 at 3.59 Å)"}, "lowest_mixture_of_other_formulas": [{"formula": "Cs2Li2PaSe4", "space_group": "C2/m", "share_of_atoms": 0.562, "formation_energy_eV_per_atom": -1.61, "structure_is_from": "Alexandria"}, {"formula": "CsPaSe3", "space_group": "Pm-3m", "share_of_atoms": 0.312, "formation_energy_eV_per_atom": -1.641, "structure_is_from": "OQMD"}, {"formula": "Cs2Se2", "space_group": "Pbam", "share_of_atoms": 0.125, "formation_energy_eV_per_atom": -1.179, "structure_is_by_analogy": true}], "energy_above_that_mixture_meV_per_atom": 31}, "notes_on_the_results": {"notes": ["Through its 6 Se, Li shares edges with 2 Li and 4 Pa. Through its 6 Se, Pa shares edges with 4 Li and 2 Pa. That count leaves out Cs.", "No moments survive from a start with parallel spins.", "The band gap is direct, at the zone-boundary point k = (0.5, 0.5, 0). Here k is in the reciprocal axes of the conventional cell."]}, "run_times": {"relaxation_and_ground_state": ["The learned potential PET-MAD, first guess at the structure, which DFT may not use (8 atoms): 13 s on 4 vCPUs (Intel Xeon).", "r²SCAN+rVV10 single point, 3 runs (8 atoms): from 9 s (32 k-points) to 24 s (144 k-points) on 4 vCPUs (Intel Xeon), summing to 57 s.", "r²SCAN+rVV10 relaxation (8 atoms, 36 k-points, 7 steps): 21 s on 4 vCPUs (Intel Xeon).", "r²SCAN+rVV10 single point with band energies (8 atoms, 36 k-points, bands at 96 k-points): 7 s on 16 vCPUs (Intel Xeon).", "r²SCAN+rVV10 single point with band energies (8 atoms, 36 k-points, bands at 50 k-points): 42 s on 4 vCPUs (Intel Xeon).", "r²SCAN+rVV10+SOC single point with band energies, 2 runs (8 atoms, 32 k-points): 6 s (with a search for the band edges over many further k-points) and 12 s (bands at 12 k-points) on 16 vCPUs.", "Together these used 16 vCPU-minutes."]}}